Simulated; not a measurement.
{"formula": "Ru2FeGa", "space_group": "Fm-3m", "property": "Bader charges", "method": {"name": "r²SCAN, with Bader's analysis of the density", "program": "our DFT code", "known_error": "In our tests on over 100 crystals, our DFT code's and VASP's mean charges of an element differed by 0.01 e in the median, and by about 0.3 e at most, in perchlorates, where our DFT code's match a calculation with all the electrons."}, "notes": ["A Bader charge is not an oxidation state: in a salt it's usually smaller, and in an alloy it also counts how the atoms share the space.", "Our own script averages the atoms' charges, and gives any maximum of the density on a bond between two like atoms of a non-metal or metalloid to those atoms.", "Electrons between the atoms, as in an electride, count as an atom's unless the density has a maximum there.", "The remaining notes are on the crystal's structure and ground state.", "r²SCAN can give a metal moments that are too large, or that the real one lacks, and can choose the wrong order."], "caution": "The crystal's structure or ground state is in some doubt; see the notes after the results.", "structure": {"cell": {"a": 5.952}, "sites": [["Ru", "8c", 0.25, 0.25, 0.25], ["Fe", "4a", 0, 0, 0], ["Ga", "4b", 0.5, 0.5, 0.5]], "relaxed_in": "r²SCAN", "starting_structure": "a calculated one from the Materials Project"}, "values": {"mean_charges_e": {"Ru": -0.52, "Fe": 0.61, "Ga": 0.44}, "mean_basin_volumes_Å3": {"Ru": 15.9, "Fe": 10.0, "Ga": 10.9}}, "ground_state": {"method": "r²SCAN", "program": "our DFT code", "energy_above_hull_meV_per_atom": 0, "magnetic_order": "antiferromagnetic"}, "notes_on_the_results": {"notes": ["The remaining notes are on the crystal's structure and ground state.", "In its magnetic order, a distortion strains the crystal by up to 0.2%, which is averaged out in the structure that is given."]}, "run_times": {"this_property": ["Our DFT code, r²SCAN single point with Bader charges (8 atoms, 864 k-points, spin-polarised): 47 s on 4 vCPUs (AMD EPYC)."]}}